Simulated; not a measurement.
{"formula": "SrIrSi", "space_group": "P4/nmm", "property": "surface energy and work function", "of": {"face": "(0 0 1)", "termination": "Sr, with Si at 1.43 Å beneath it as cut"}, "method": {"name": "r²SCAN+rVV10 on a slab", "program": "dft", "known_error": "In our r²SCAN tests, work functions were 0.2 eV too low on average and up to 0.7 (37 faces of 16 crystals), and five elements' mean surface energies within 21% of measurement; compounds' are untested."}, "notes": ["The surface stress is rough: in our test on one face of a metal, it went from 0.8 to 1.9 N/m with the mesh and the thickness.", "Layers, chains or molecules can stay where the learned potential left them, with forces under the limit, so the outer atoms' moves are unsure.", "The cut breaks no bond between nearest neighbours.", "The slab is bare and stoichiometric. A learned potential (PET-OMat) chose its cut and starting positions, from which r²SCAN+rVV10 relaxed it. A reconstruction may have been missed, and no other thickness was tried.", "The values leave out spin–orbit coupling."], "structure": {"origin_choice": 2, "cell": {"a": 4.087, "c": 8.64}, "sites": [["Sr", "2c", 0.25, 0.25, 0.3083], ["Ir", "2a", 0.75, 0.25, 0], ["Si", "2c", 0.25, 0.25, 0.8571]], "relaxed_in": "r²SCAN+rVV10", "starting_structure": "a calculated one from the Open Quantum Materials Database", "slab": {"atoms": 12, "thickness_A": 17.3, "surface_cell": {"a": 4.09, "b": 4.09, "gamma": 90.0}}}, "values": {"surface_energy_J_per_m2": 0.42, "cleavage_energy_meV_per_A2": 52.2, "work_function_eV": 2.62, "tensile_surface_stress_averaged_over_directions_N_per_m": 0.2, "outer_atoms_move_out_from_slab_middle_A": {"Sr": -0.04}}, "ground_state": {"method": "r²SCAN+rVV10", "program": "dft", "energy_above_hull_meV_per_atom": 0, "magnetic_order": "none"}, "run_times": {"this_property": ["The learned potential PET-OMat, first guess at the structure, which DFT may not use (6 atoms): 9 s on 4 vCPUs (AMD EPYC).", "The learned potential PET-OMat, screening and relaxations of candidate slabs (at most 112 atoms, 12 faces): 78 s on 16 vCPUs (AMD EPYC).", "r²SCAN+rVV10 relaxation in a fixed cell (12 atoms, 81 k-points, cell with vacuum, 5 steps): 16 s on 16 vCPUs (Intel Xeon).", "r²SCAN+rVV10 single point, 2 runs: 13 s (6 atoms, 1,568 k-points) and 26 s (12 atoms, 196 k-points, cell with vacuum) on 16 vCPUs (Intel Xeon).", "Together these used 36 vCPU-minutes."]}}